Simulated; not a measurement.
{"formula": "LaY4Mg5", "space_group": "P4/mmm", "property": "relaxed structure and formation energy", "method": {"name": "r²SCAN", "program": "dft", "known_error": "On alloys and other crystals with few anions or none in our tests, it missed measured formation enthalpies by 0.05 eV per atom and volumes by 1.5% on average. Its competing phases and elements may have used any of our builds. Put on one zero, their energies agreed within 0.13 meV per atom in nine of ten, but about one magnetic run in fifty ended in another state."}, "notes": ["A learned potential took the relaxation's first steps, and DFT finished it. No distortion of lower symmetry was looked for, except any that an order of spins or orbitals brings, so the crystal may be unstable against one.", "The hull is built from a list of measured and predicted phases of these elements, in the same method. Most of those were relaxed by a learned potential and then loosely by DFT, which in a few left the potential's cell as it was.", "In our tests the cohesive energies of 22 transition metals missed by 0.4 eV per atom on average, and a compound carries its elements' errors in proportion.", "The states at the Fermi level are averaged over about 0.1 eV.", "A label such as Y1 counts that element's sites, in the structure's order.", "The formation energy is relative to double hcp La, hcp Y (ferromagnetic in r²SCAN, unlike the real metal; the moments lower that metal by about 40 meV per Y atom) and hcp Mg.", "Our list of phases has no other structure of this formula, so none was compared."], "caution": "Some of these results are doubtful; see the notes after them.", "structure": {"cell": {"a": 3.815, "c": 19.556}, "sites": [["La", "1a", 0, 0, 0], ["Y", "2g", 0, 0, 0.2067], ["Y", "2g", 0, 0, 0.4023], ["Mg", "1d", 0.5, 0.5, 0.5], ["Mg", "2h", 0.5, 0.5, 0.1103], ["Mg", "2h", 0.5, 0.5, 0.304]], "relaxed_in": "r²SCAN", "before_relaxation": {"source": "a calculated one from the Alexandria database", "space_group": "P4/mmm", "cell": {"a": 3.827, "c": 19.245}, "sites": [["La", "1a", 0, 0, 0], ["Y", "2g", 0, 0, 0.2065], ["Y", "2g", 0, 0, 0.4023], ["Mg", "1d", 0.5, 0.5, 0.5], ["Mg", "2h", 0.5, 0.5, 0.1096], ["Mg", "2h", 0.5, 0.5, 0.3042]]}}, "values": {"formation_energy_eV_per_atom": -0.11, "energy_above_hull_meV_per_atom": 5, "cohesive_energy_eV_per_atom": 3.01, "band_gap_eV": 0.0, "states_at_fermi_level_per_eV_per_atom": 1.05, "unenhanced_sommerfeld_coefficient_mJ_per_K2_per_mol_of_atoms": 2.47, "density_g_per_cm3": 3.59, "volume_Å3_per_atom": 28.46, "magnetic_order": "ferrimagnetic", "kind_of_order_is_decided_in_this_method": false, "net_moment_μB_per_formula_unit": 0.22, "dimensions_of_bonding": 3, "is_polar": false, "nearest_neighbours_Å": {"Y–Mg": 3.29, "La–Mg": 3.45}, "neighbours": {"La": "8 Mg at 3.45 Å and 4 La at 3.82 Å", "Y1": "8 Mg (4 at 3.29 and 4 at 3.30 Å) and 5 Y at 3.82 Å", "Y2": "8 Mg at 3.31 Å and 6 Y at 3.82 Å", "Mg1": "8 Y at 3.31 Å [cube]", "Mg2": "4 Y at 3.29 Å and 4 La at 3.45 Å", "Mg3": "8 Y (4 at 3.30 and 4 at 3.31 Å)"}, "shortest_distances_of_other_pairs_Å": {"Mg–Mg": 3.79}, "lowest_mixture_of_other_formulas": [{"formula": "YMg", "space_group": "Pm-3m", "share_of_atoms": 0.8, "formation_energy_eV_per_atom": -0.112, "structure_is_from": "the Materials Project"}, {"formula": "LaMg", "space_group": "Pm-3m", "share_of_atoms": 0.2, "formation_energy_eV_per_atom": -0.125, "structure_is_from": "the Materials Project"}], "energy_above_that_mixture_meV_per_atom": 5}, "notes_on_the_results": {"notes": ["The relaxed crystal is itself among the listed phases, one from Alexandria.", "The magnetic order is undecided, since a rougher run with opposed spins, which are slight within the atomic spheres, ended near or below parallel spins and wasn't followed up. DFT often gives a metal weak moments that the real one lacks, so this one's may not be real."]}, "run_times": {"relaxation_and_ground_state": ["The learned potential PET-MAD, first guess at the structure, which DFT may not use (10 atoms): 11 s on 4 vCPUs (AMD EPYC).", "r²SCAN single point, 9 runs (10 atoms): from 10 s (128 k-points, light settings) to 93 s (128 k-points, spin-polarised, light settings) on 4 vCPUs (AMD EPYC), summing to 4.8 min.", "r²SCAN single point, 3 runs (spin-polarised): from 11 s (20 atoms, 81 k-points, light settings) to 17 s (10 atoms, 324 k-points) on 16 vCPUs (AMD EPYC), summing to 39 s.", "r²SCAN relaxation (10 atoms, 128 k-points, spin-polarised, 4 steps): 21 s on 16 vCPUs (AMD EPYC).", "r²SCAN single point with band energies (10 atoms, 324 k-points, bands at 111 k-points, spin-polarised): 21 s on 16 vCPUs (AMD EPYC).", "Together these used 42 vCPU-minutes."]}}